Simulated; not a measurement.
{"formula": "SrFeF5", "space_group": "Immm", "property": "magnetocrystalline anisotropy and orbital moments", "method": {"name": "r²SCAN with spin–orbit coupling, in the projected form, by second variation", "program": "dft", "known_error": "On insulators with first-row d³ or high-spin d⁵ ions in our tests, it missed the measured anisotropy by up to 0.35 meV per magnetic atom. On eight of those in the DFT code, second variation missed by up to 0.13 meV, which was half of that crystal's measured value, and gave the wrong sign for one with a tiny anisotropy. r²SCAN has no unique form for spins that can tilt. On 60 random magnets with small cells, in the DFT code but with older PAW data and coarser k-meshes, the spin–orbit part in its multicollinear form, which we trust less, differed from the projected form's by a median of 21%, and had the other sign for 6. In the projected form, second variation came within 10% of self-consistent runs for 56 of the 58 of those that had both."}, "notes": ["The anisotropy is for 0 K, and includes the dipolar energy. We haven't tested the orbital moments against measurements.", "An element's sites are numbered as they come in the structure.", "The remaining notes are on the crystal's structure and ground state.", "In our tests on five chlorides and bromides, the gap in r²SCAN with a U was up to 1.5 eV too narrow. We have tested no fluoride, whose gap may be several eV too narrow.", "r²SCAN+U can choose the wrong magnetic order, or give one to a crystal that really has none."], "structure": {"cell": {"a": 3.977, "b": 6.771, "c": 8.512}, "sites": [["Sr", "2a", 0, 0, 0], ["Fe", "2c", 0.5, 0.5, 0], ["F", "2d", 0.5, 0, 0.5], ["F", "4h", 0, 0.2882, 0.5], ["F", "4i", 0, 0, 0.2782]], "relaxed_in": "r²SCAN+U (U = 2.5 eV on Fe)", "starting_structure": "a calculated one from the Open Quantum Materials Database"}, "values": {"anisotropy_constant_MJ_per_m3": 0.056, "anisotropy_energy_meV_per_magnetic_atom": 0.04, "easy_axis": "[−0.14 1 0]", "hard_axis": "[1 0.05 0]", "direction_is_clear_of_the_known_error": false, "orbital_moments_μB": {"spins along [−0.14 1 0]": {"Fe": 0.012}, "spins along c": {"Fe": 0.01}}}, "ground_state": {"method": "r²SCAN+U", "program": "dft", "energy_above_hull_meV_per_atom": 45, "magnetic_order": "antiferromagnetic"}, "notes_on_the_results": {"notes": ["In the calculated order, spins are opposed in all of the Fe–Fe pairs at 3.98 Å. The real crystal's pattern can be another.", "Spin–orbit coupling is added to the collinear state by second variation. In r²SCAN the spin moments within atomic spheres are Fe ±3.98, F3 ±0.12, F2 ±0.09 μB. This calculation leaves out the U, so its moments and gap differ from the ground state's. Without spin–orbit coupling, and on a rough k-mesh, the gap is about 2.5 eV.", "The easiest direction comes out as [−0.14 1 0]. Spins along c cost 0.040 meV per magnetic atom more, and along [1 0.05 0], the hardest, 0.119. The barrier between the first two is K = 0.056 MJ/m³. K is less than semilocal functionals usually miss by in an insulator, so which direction is easier isn't settled. The order has less symmetry than the crystal, and this is for the domain whose spins are reversed by the shortest step along [1 1 −1] and kept by that along [1 −1 1].", "In meV per magnetic atom, the energy along c less that along [−0.14 1 0] is made of +0.053 from spin–orbit coupling in second variation and −0.012 from the dipolar fields between the atoms (without a sample's shape). Half the change in each element's spin–orbit energy is Sr +0.001, Fe +0.017, F +0.032. That splits what two elements cause together equally between them, and would add up to the first part if second order were exact.", "Orbital moments are means over a site's atoms, projected on orthogonalised (Löwdin) atomic orbitals, in second variation, and positive where parallel to the atom's spin.", "The dipolar part is summed over the spin density of the run without spin–orbit coupling. It leaves out each atom's field on itself, taking an atom to be all the points that lie nearest to it. With touching spheres as the atoms, it would be −0.005 meV per magnetic atom, in place of −0.012.", "In its projected form, r²SCAN sees the spin density only along the direction that is being tested, so a tilt of the spins away from that direction has no exchange field.", "The finest k-mesh has 384 points, with a smearing of 0.05 eV. The directions are compared by their free energies at that smearing. The PAW data and the cutoff, of 627 eV, are the defaults of the DFT code.", "The remaining notes are on the crystal's structure and ground state.", "The crystal's relaxation began in space group C2/m with 7 atoms in the primitive cell, and ended within 0.03 Å of the higher symmetry of space group Immm.", "The crystal lies 45 meV per atom above another structure of this formula, a measured one (COD 1525539) in space group P2_1/c."]}, "run_times": {"this_property": ["r²SCAN single point (14 atoms, 48 k-points, spin-polarised): 19 s on 4 vCPUs (Intel Xeon).", "NumPy and SciPy, dipolar sum over the spin density: 8 s on 4 vCPUs (Intel Xeon).", "r²SCAN single point with force-theorem magnetic anisotropy, continued from the converged state (14 atoms, 48 k-points, 384-point k-mesh for the non-self-consistent bands, spin-polarised): 3.7 min on 4 vCPUs (Intel Xeon).", "Together these used 17 vCPU-minutes."]}}